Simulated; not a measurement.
{"formula": "ZnGa2Te4", "space_group": "I-42m", "property": "spin–orbit splittings at the band edges", "method": {"name": "r²SCAN with spin–orbit coupling", "program": "dft", "known_error": "In our tests on 11 semiconductors with no atom heavier than tellurium, r²SCAN's split-off energies were typically 5% under the measured ones (in Carrier and Wei, arXiv:cond-mat/0403409), while its gaps are usually too narrow, and its spin splittings have had only one test against measurement (Sakano et al., arXiv:1205.3005)."}, "notes": ["The bands, and so the gap, were made self-consistent with spin–orbit coupling, with no atom moved.", "Coordinates of k are in the reciprocal axes of the conventional cell.", "The remaining notes are on the crystal's structure and ground state.", "Without spin–orbit coupling, a narrow gap in r²SCAN+rVV10 of a compound of Sb, Te, Hg or Tl can be too wide as well as too narrow.", "With spin–orbit coupling a gap in r²SCAN+rVV10 is usually too narrow, so it needn't be nearer the real one than the gap without."], "caution": "The crystal's structure or ground state is in some doubt; see the notes after the results.", "structure": {"cell": {"a": 5.905, "c": 12.02}, "sites": [["Zn", "2a", 0, 0, 0], ["Ga", "4d", 0, 0.5, 0.25], ["Te", "8i", 0.232, 0.232, 0.3836]], "relaxed_in": "r²SCAN+rVV10", "starting_structure": "a calculated one from the Alexandria database"}, "values": {"r²SCAN_gap_without_the_coupling_eV": 0.91, "r²SCAN_gap_with_the_coupling_eV": 0.65, "valence_top_at": "Γ", "conduction_bottom_at": "near k = (0.01, 0.01, 1)", "valence_split_off_energy_eV": 0.84, "valence_spin_splitting_meV": 0, "valence_spin_splitting_coefficient_α_eV_Å": 0.2, "conduction_spin_splitting_meV": 9, "conduction_spin_splitting_coefficient_α_eV_Å": 0.28}, "measured": ["Measured on ZnGa2Te4 (defect chalcopyrite, I-4): band gap 1.35 eV (298 K, structure assignment uncertain).", "Measured on ZnGa2Te4 (defect chalcopyrite (uncertain)): band gap 1.35 eV (298 K).", "Measured on ZnGa2Te4 (defect chalcopyrite, I-4): band gap 1.35 eV (298 K, structure uncertain)."], "ground_state": {"method": "r²SCAN+rVV10", "program": "dft", "energy_above_hull_meV_per_atom": 7, "magnetic_order": "none"}, "notes_on_the_results": {"notes": ["Without the coupling, the valence edge at Γ has three levels within 259 meV. With it, the second pair of levels there lies 151 meV lower than the first, and the third 940 meV lower. That fits one threefold level which the crystal field has split, with a split-off energy of 836 meV, though the levels' orbitals weren't examined.", "Without the coupling, the conduction edge isn't a threefold level that lies clear of the other bands, so it gets no split-off energy.", "Spins at the valence edge: the band's two branches lie within 1 meV of each other. Near Γ they part by 2αk, with a linear coefficient α of 0.20 eV Å across [0 0 1] and next to nothing along it. The two branches carry next to no spin.", "Spins at the conduction edge: the band's two branches lie 8.7 meV apart. The edge lies 0.016 Å⁻¹ from the zone-boundary point k = (0, 0, 1), where time reversal makes them meet, and 1.9 meV lower than the band there. Near that point they part by 2αk, with a linear coefficient α of 0.28 eV Å across [0 0 1] and next to nothing along it. The spins turn the opposite way to k as k goes round the point, in Dresselhaus's pattern. Their component along any one axis makes up at most 50% of their squared length, with each direction of k weighted by its splitting squared. Rashba's pattern makes up 0% of the spins' squared length, with the same weights.", "The remaining notes are on the crystal's structure and ground state.", "The crystal lies 7 meV per atom above another structure of this formula, one from the Materials Project in space group I-4."]}, "run_times": {"this_property": ["r²SCAN single point, 2 runs (7 atoms): 6 s (75 k-points) and 9 s (200 k-points) on 4 vCPUs (AMD EPYC).", "r²SCAN single point with band energies, 2 runs (7 atoms, 147 k-points): 9 s (bands at 10 k-points) and 16 s (bands at 70 k-points) on 4 vCPUs (AMD EPYC).", "r²SCAN+SOC single point with band energies (7 atoms, 75 k-points, with a search for the band edges over many further k-points): 16 s on 16 vCPUs (AMD EPYC).", "Together these used 6.9 vCPU-minutes."]}}